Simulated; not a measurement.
{"formula": "Fe12SiB5", "space_group": "Immm", "property": "Bader charges", "method": {"name": "r²SCAN, with Bader's analysis of the density", "program": "our DFT code", "known_error": "In our tests on over 100 crystals, our DFT code's and VASP's mean charges of an element differed by 0.01 e in the median, and by about 0.3 e at most, in perchlorates, where our DFT code's match a calculation with all the electrons."}, "notes": ["Sites are numbered by element in the order of the structure's list, and are given only where an element's atoms differ by 0.05 e or more.", "A Bader charge is not an oxidation state: in a salt it's usually smaller, and in an alloy it also counts how the atoms share the space.", "Our own script averages the atoms' charges, and gives any maximum of the density on a bond between two like atoms of a non-metal or metalloid to those atoms.", "Electrons between the atoms, as in an electride, count as an atom's unless the density has a maximum there.", "The remaining notes are on the crystal's structure and ground state.", "r²SCAN puts the magnetic metals Cr, Fe and Co too low in energy beside many of their compounds, so one that has been made can seem unstable, most of all where that element is among its competing phases.", "r²SCAN can give a metal moments that are too large, or that the real one lacks, and can choose the wrong order."], "values": {"mean_charges_e": {"Fe": 0.32, "Si": -0.39, "B": -0.68}, "charges_of_unlike_sites_e": {"Fe1": 0.33, "Fe2": 0.24, "Fe3": 0.38, "B1": -0.63, "B2": -0.67, "B3": -0.72}, "mean_basin_volumes_Å3": {"Fe": 10.0, "Si": 12.7, "B": 8.2}}, "structure": {"cell": {"a": 6.544, "b": 6.84, "c": 7.772}, "sites": [["Fe", "8l", 0, 0.2047, 0.2579], ["Fe", "8m", 0.3009, 0, 0.1748], ["Fe", "8n", 0.2245, 0.316, 0], ["Si", "2a", 0, 0, 0], ["B", "2c", 0.5, 0.5, 0], ["B", "4h", 0, 0.362, 0.5], ["B", "4j", 0.5, 0, 0.3832]], "relaxed_in": "r²SCAN", "starting_structure": "a calculated one from the Alexandria database"}, "ground_state": {"method": "r²SCAN", "program": "our DFT code", "energy_above_hull_meV_per_atom": 102, "magnetic_order": "ferromagnetic"}, "run_times": {"this_property": ["Our DFT code, r²SCAN single point with Bader charges (18 atoms, 8×8×8 k-mesh, spin-polarised): 88 s on 16 vCPUs (AMD EPYC)."]}}